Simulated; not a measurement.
{"formula": "LiTaO3", "space_group": "Pnma", "property": "point defect", "of": {"defect": "Li on Ta's site"}, "method": {"name": "r²SCAN supercell at one k-point, searched from several starting structures in PBEsol, corrected for its size, and set against HSE06's band edges", "program": "VASP 6.6.1, with our DFT code for the band edges and the permittivity, and pydefect 0.10.1 for the correction"}, "notes": ["Charges from +2 to −4 were calculated, in a supercell of 80 atoms whose images lie 9.9 Å apart. There, at one mean-value k-point, away from Γ, VASP relaxed 29 defect structures with PBEsol, and then, with r²SCAN, the best at each charge that the defect held. A relaxation stops, often at its first step in the second functional, once it is predicted to gain under 4 meV more in the first or 8 meV in the second, and that gain is counted. One that runs out of steps may have up to 50 meV left. The size correction (after Kumagai and Oba) uses a static permittivity of 19 to 76 by axis.", "The remaining notes are on the crystal's structure and ground state.", "In a wide-gap oxide of Ti, V, Nb, Ta, Mo or W, the gap in r²SCAN is typically 0 to 15% below the measured edge of absorption, by our tests."], "caution": "Some of these results are doubtful; see the notes after them.", "structure": {"cell": {"a": 5.076, "b": 8.499, "c": 4.702}, "sites": [["Li", "4a", 0, 0, 0], ["Ta", "4c", 0.0564, 0.25, 0.4431], ["O", "4c", 0.3917, 0.25, 0.6924], ["O", "8d", 0.2022, 0.6023, 0.7068]], "relaxed_in": "r²SCAN", "starting_structure": "a calculated one from the Materials Project"}, "values": {"host_band_gap_eV": 4.24, "stable_charges": [0, -1, -4], "further_charges_may_be_stable": true, "transition_levels": [{"charges": "0/-1", "above_valence_band_eV": 1.36, "below_conduction_band_eV": 2.88}, {"charges": "-1/-4", "above_valence_band_eV": 1.61, "below_conduction_band_eV": 2.63}], "formation_energy_with_fermi_level_at_valence_band_top_eV": {"0": 5.38, "-1": 6.74, "-2": 8.61, "-3": 10.02, "-4": 11.58}, "formation_energy_with_fermi_level_in_mid_gap_eV": 3.1, "growth_for_these_energies": {"favours_the_defect": "most", "chemical_potentials_from_elements_at_0_K_eV": {"Li": -3.02, "Ta": -8.22}, "in_equilibrium_with": ["the phases into which the crystal would decompose, in its place", "O₂ gas at 1000 K and 1 bar", "solid Li₃TaO₄ from the Materials Project", "solid LiTa₃O₈ from the Materials Project"]}, "opposite_growth": {"chemical_potentials_from_elements_at_0_K_eV": {"Li": -1.47, "Ta": -0.48}, "in_equilibrium_with": ["the phases into which the crystal would decompose, in its place", "solid Li₃TaO₄ from the Materials Project", "solid LiTaO₂ (structure by analogy)"], "adds_to_formation_energy_eV": 6.19}, "unpaired_electrons": {"0": 0, "-1": 1, "-4": 0}}, "ground_state": {"method": "r²SCAN", "program": "our DFT code", "energy_above_hull_meV_per_atom": 111, "magnetic_order": "none"}, "notes_on_the_results": {"notes": ["Aligned by the mean electrostatic potential, HSE06's valence-band top lies 0.76 eV below r²SCAN's, and its conduction-band bottom 0.32 eV above r²SCAN's, whose gap is 3.16 eV with the supercell's settings. These values leave out spin–orbit coupling, which hardly changes the ground state's gap. Unless it is said below, a deep level stays put while those edges move, so its depth changes by that edge's shift.", "The level (−1/−4) takes more than one electron at once (negative U), and there the charge −2 lies 0.26 eV higher and −3 lies 0.05 eV higher.", "At a charge of −4, it has 5 O at 1.90 to 2.30 Å, where Ta had 6 O at 1.91 to 2.08 Å (of which 1 O is now 3.12 Å away), and lies 0.3 Å off the site, and one O atom has moved 0.8 Å away from the defect's site. At a charge of −1, with one unpaired electron and 84% of the atoms' spin on two O, it has 6 O at 1.91 to 2.31 Å, where Ta had 6 O at 1.91 to 2.08 Å, and lies 0.4 Å off the site, and one O atom has moved 1.2 Å off its site, and two O have formed a bond of 1.36 Å. At a charge of 0, it has 5 O at 1.84 to 2.07 Å, where Ta had 6 O at 1.91 to 2.08 Å (of which 1 O is now 2.32 Å away), and lies 0.6 Å off the site, and one O atom has moved 1.3 Å off its site, and two O have formed a bond of 1.42 Å. At a charge of +1, with one unpaired electron and 85% of the atoms' spin on two O, it has 6 O at 1.86 to 2.25 Å, where Ta had 6 O at 1.91 to 2.08 Å, and lies 0.6 Å off the site, and one O atom has moved 1.3 Å off its site, and two O have formed a bond of 1.43 Å.", "Lower forms of this crystal don't count as competing phases. So where a listed phase is only such a form with defects in it, as judged by its atoms' distances to their neighbours, its energy is raised by this crystal's height above that form. These energies put the crystal 73 meV per atom above its competing phases of other formulas, so it is taken as level with them, which narrows the chemical potentials' range or fixes them.", "At a charge of −1 the defect can capture an electron from the conduction-band bottom, which frees 2.37 eV. Its luminescence isn't settled, since with the atoms held the charge of −2 didn't stay on the defect, so these numbers are only for information. The atoms then move, by 8.0 amu^½ Å in mass-weighted distance, and give 2.75 eV to phonons, which is more than that, so it gives off no light. Of that relaxation, 0.16 eV is the correction for the cell's size, mostly for the ions' polarisation beyond it. The motion and its forces are only those within the cell. By the forces that set off that motion, the phonons' mean energy is 10 meV, and so the Huang–Rhys factor is 277. The two states' parabolas cross 0.01 eV up, which is the classical barrier to capture without light. Any error in HSE06's gap passes into these energies. This capture is at the level (−1/−2), 1.87 eV above the valence-band top and 2.37 eV below the conduction-band bottom. That isn't among the levels above, since the state at a charge of −2 misses being stable by 0.26 eV where it comes nearest. In that state, with two unpaired electrons and 72% of the atoms' spin on three O, it has 6 O at 2.01 to 2.27 Å, where Ta had 6 O at 1.91 to 2.08 Å.", "At a charge of +1, but for the move of the valence-band top to HSE06's, holes are bound hardly more deeply than in the perfect crystal, if at all, and may lie on the host. So that charge isn't counted. Whether a charge more positive than 0 is stable isn't known, since that turns on an energy that this method can't give.", "These numbers aren't settled, and are only for information. With the Fermi level at the valence-band top, the formation energy came out at 5.55 eV at a charge of +2 and 4.34 eV at +1. Counted from the valence-band top, the runs put the level (+1/0) at 1.04 eV.", "O₂ is taken as no richer than at 1000 K and 1 bar, and all else is at 0 K. With the Fermi level less than 1.35 eV below the conduction-band bottom its energy is below zero, so it would form until it had pushed the Fermi level back. No growth is in equilibrium with so unstable a crystal. Its own atoms' chemical potentials are on average 0.07 eV higher than those that are used, and one element's may be many times that, which would shift the formation energies, but not the levels.", "The size correction reaches 1.6 eV, so the energy at a charge of −4 is less sure. Each charge's spin was chosen at a k-point that splits degenerate levels, and in PBEsol unless another came close there, so a higher one may be the true one. This Li has no valence electron left to give once the defect's charge is −4, so at 0 the further holes are on the host's atoms. Only the nearest neighbours are listed, so longer bonds may be left out. In such a compound of Ta, HSE06's gap may be too wide as well as too narrow, and the levels' depths err with it. The edges' error also passes into the formation energies of charged states, and of those with a shallow or localised carrier.", "The remaining notes are on the crystal's structure and ground state.", "The crystal lies 111 meV per atom above another structure of this formula, a measured one (COD 2101846) in space group R3c."], "on_the_method": {"known_error": "This sort of defect wasn't checked systematically, but donors' levels deeper than 0.1 eV were 0.4 eV from measured ones on average, and anion vacancies' 0.6 eV; formation energies were 0.5 eV off for Schottky and Frenkel pairs, nearly all in halides, and a like calculation of neutral oxygen vacancies was 0.8 eV off."}}, "run_times": {"this_property": ["Our DFT code, r²SCAN single point (20 atoms, 48 k-points): 11 s on 4 vCPUs (AMD EPYC).", "Our DFT code, HSE06 single point (20 atoms, 32 k-points): 26 s on 16 vCPUs (AMD EPYC).", "Our DFT code, r²SCAN single point with band energies (20 atoms, 108 k-points, bands at 4 k-points): 16 s on 4 vCPUs (Intel Xeon Platinum 8488C).", "Our DFT code, r²SCAN DFPT Γ-point phonons, permittivity and Born charges with their ground state (20 atoms, 48 k-points, 192-point k-mesh for the field's response in a reduced basis): 4.0 min on 16 vCPUs (AMD EPYC).", "pydefect, finite-size charge corrections, 32 runs: 2 to 3 s each on 4 vCPUs, summing to 78 s.", "Its runs, timed or not, include those on the perfect crystal, and any on an element, but not those behind its hull of competing phases."]}}